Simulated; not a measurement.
{"formula": "Au5GaSb", "space_group": "P4/mmm", "property": "plasma frequency and Fermi velocity", "method": {"name": "r²SCAN", "program": "The DFT code and BoltzTraP2 26.3.1", "known_error": "In our tests on 28 metals, its plasma frequencies missed the measured ones by 13% in the median and were mostly too high, most of all in the magnets Fe and FeSn, at 1.7 and 2.6 times the measured."}, "notes": ["BoltzTraP2 interpolated the bands from 2400 irreducible k-points. The sums over the Fermi surface are at 300 K, without spin–orbit coupling. The plasma frequency is Drude's, unscreened. All electrons are taken to have one mean free path λ, which isn't calculated. Correlations that make electrons heavier are left out."], "values": {"plasma_frequency_eV": 6.11, "rms_fermi_velocity_1e5_m_per_s": 9.5, "resistivity_times_mean_free_path_1e-16_ohm_m2": 12.9, "lowest_plasma_frequency_eV": 5.57, "highest_plasma_frequency_eV": 6.37, "resistivity_times_mean_free_path_along_best_axis_1e-16_ohm_m2": 11.9, "resistivity_times_mean_free_path_along_worst_axis_1e-16_ohm_m2": 15.5}, "structure": {"cell": {"a": 4.084, "c": 8.215}, "sites": [["Au", "1a", 0, 0, 0], ["Au", "4i", 0, 0.5, 0.2503], ["Ga", "1c", 0.5, 0.5, 0], ["Sb", "1b", 0, 0, 0.5]], "relaxed_in": "r²SCAN", "starting_structure": "a calculated one from the Alexandria database"}, "ground_state": {"method": "r²SCAN", "program": "dft", "energy_above_hull_meV_per_atom": 109, "magnetic_order": "none"}, "notes_on_the_results": {"notes": ["The plasma frequency is 6.37 eV in the ab plane and 5.57 along c, with a root mean square of 6.11. On their own k-mesh, these sums have 0.31 states per eV and atom at the Fermi level.", "The resistivity times λ is 11.9 × 10⁻¹⁶ Ω m² in the ab plane and 15.5 along c, with a harmonic mean of 12.9."]}, "run_times": {"this_property": ["r²SCAN single point with band energies, 2 runs (7 atoms, 384 k-points): 13 s (bands at 65 k-points) and 17 s (bands at 160 k-points) on 4 vCPUs (AMD EPYC).", "r²SCAN single point with band energies, 8 runs (7 atoms, 384 k-points): from 8 s (bands at 360 k-points) to 19 s (bands at 1,200 k-points) on 16 vCPUs (AMD EPYC), summing to 1.9 min.", "BoltzTraP2, band interpolation and Boltzmann transport, 5 runs (7 atoms, 5 bands): from 12 s (65 irreducible k-points) to 50 s (2,400 irreducible k-points) on 4 vCPUs (Intel Xeon), summing to 1.9 min.", "Together these used 40 vCPU-minutes."]}}